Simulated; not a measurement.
{"formula": "Ba2LaGaTe5", "space_group": "Cmc2_1", "property": "effective masses", "method": {"name": "r²SCAN+rVV10 without spin–orbit coupling or phonons, as the bare bands' conductivity masses, averaged over each edge's carriers at 300 K", "program": "The DFT code and BoltzTraP2 26.3.1", "known_error": "In our tests against HSE06 with spin–orbit coupling, r²SCAN's mean masses were 8% off for the electrons of 12 semiconductors and 13% off for the holes of nine, which were mostly too light."}, "notes": ["A carrier's mass is the harmonic mean over directions.", "The distance to the next band is the least at one k-point, among the states within 0.1 eV of the edge.", "Spin–orbit coupling on its heavy atoms can change the masses markedly.", "The remaining notes are on the crystal's structure and ground state.", "Without spin–orbit coupling, a narrow gap in r²SCAN+rVV10 of a compound of Sb, Te, Hg or Tl can be too wide as well as too narrow.", "With spin–orbit coupling a gap in r²SCAN+rVV10 is usually too narrow, so it needn't be nearer the real one than the gap without."], "values": {"electron_mass_mₑ": 0.24, "electron_masses_by_direction_mₑ": {"along a": 0.13, "along c": 0.24, "along b": 0.97}, "electron_density_of_states_mass_mₑ": 0.28, "effective_density_of_conduction_states_at_300_K_per_cm3": 3.6e+18, "conduction_bottom_at": "Γ", "distance_to_the_next_conduction_band_eV": 0.46, "hole_mass_mₑ": 0.66, "hole_masses_by_direction_mₑ": {"along b": 0.28, "along a": 1.7, "along c": 2.2}, "hole_density_of_states_mass_mₑ": 0.95, "effective_density_of_valence_states_at_300_K_per_cm3": 2.3e+19, "valence_top_at": "Γ", "distance_to_the_next_valence_band_eV": 0.0}, "structure": {"cell": {"a": 4.549, "b": 20.348, "c": 14.267}, "sites": [["Ba", "4a", 0, 0.1207, 0], ["Ba", "4a", 0, 0.1217, 0.3529], ["La", "4a", 0, 0.1999, 0.6594], ["Ga", "4a", 0, 0.4419, 0.2668], ["Te", "4a", 0, 0.0352, 0.6628], ["Te", "4a", 0, 0.2993, 0.0061], ["Te", "4a", 0, 0.3155, 0.322], ["Te", "4a", 0, 0.353, 0.6761], ["Te", "4a", 0, 0.4979, 0.9257]], "relaxed_in": "r²SCAN+rVV10", "starting_structure": "a calculated one from the Alexandria database"}, "ground_state": {"method": "r²SCAN+rVV10", "program": "dft", "energy_above_hull_meV_per_atom": 13, "magnetic_order": "none"}, "run_times": {"this_property": ["r²SCAN+rVV10 single point with band energies, 6 runs (18 atoms, 40 k-points): from 23 s (bands at 26 k-points) to 2.2 min (bands at 320 k-points) on 16 vCPUs (AMD EPYC), summing to 8.5 min.", "BoltzTraP2, band interpolation and Boltzmann transport (18 atoms, 7 bands, 460 irreducible k-points): 8 s on 4 vCPUs (AMD EPYC).", "Together these used 2.3 vCPU-hours."]}}